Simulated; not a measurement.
{"series": "F between two crystals of Ir(111)", "what_changes": "its amount", "about": "These values are gathered from the members' own records, and the series may have further members that aren't given here. A pair of members is compared in the methods that have both. The methods disagree on it if two put it in opposite orders, each by more than any stated margin, and it's otherwise too close to tell if one is within that margin. Signs are counted likewise. A percentage is null where the mean size is within the margin. Agreement between methods doesn't show that they're right.", "quantities": [{"quantity": "the specific resistance at 300 K, in fΩ m²", "methods_and_checks": ["Landauer transmission at zero bias between perfect leads, by plane-wave DFT, with every method on one structure. The value is 1/G − (1/G₁ + 1/G₂)/2, where G₁ and G₂ are the ballistic conductances of the two leads alone. A join with foreign atoms is in the lowest form that was found with the conductors' faces free to rearrange, and not as a process would leave it. Leads of one conductor are aligned or twinned, so their clean join has no ordinary grain boundary and little or no resistance, whereas two conductors' has its own. Its values can differ twofold between nearly tied forms, or between repeats. This method missed its lab check. On sharp joins of 27 pairs of elemental metals, the main method differed from the resistances measured in cold, mostly sputtered multilayers by a factor of 1.8 on average, with 16 too high, and several off by over threefold. A magnet counted by a quarter of the sum of its two spins' resistances. Without the 4 pairs that mix most in those samples the mean factor was 1.6. Where two pairs' measurements differ by over 75%, it ordered them rightly 83% of the time. Through a layer of h-BN it was many orders of magnitude under the one measurement, whose transferred sheet may not have been in clean contact. We found no usable measurement for a conducting liner, a residue or a compound's join."], "members": [{"member": "about 3 F atoms per nm²", "note": "It has 3.5 per nm². From the bottom up, the repeat's layers of atoms around the F are 9 Ir / 9 Ir / 6 Ir + 2 F / 9 Ir, with 2.2, 2.2 and 2.3 Å between their mean heights. The plane there that the fewest bonds between the leads' atoms cross has 63% as many as in the lower crystal, counting a bond as fading from 2.8 to 3.13 Å. Other forms, in r²SCAN: 0.338 (0.01 J/m² higher) and 0.338 (0.01 J/m² higher).", "r²SCAN": 0.484, "PBEsol": 0.461, "LAK": 0.513, "PBEsol+SOC": 0.513}, {"member": "about 7.5 F atoms per nm²", "note": "It has 6.9 per nm². From the bottom up, the repeat's layers of atoms around the F are 9 Ir / 9 Ir / 5 Ir + 4 F (over 0.7 Å) / 9 Ir / 9 Ir, with 2.2, 2.3, 2.3 and 2.2 Å between their mean heights. The plane there that the fewest bonds between the leads' atoms cross has 49% as many as in the lower crystal, counting a bond as fading from 2.8 to 3.13 Å. Other forms, in r²SCAN: 0.589 (0.02 J/m² higher) and 0.589 (0.02 J/m² higher)."}, {"member": "about 12 F atoms per nm²", "note": "It has 12.1 per nm². From the bottom up, the repeat's layers of atoms around the F are 9 Ir / 7 F + 1 Ir / 9 Ir, with 2.0 and 2.0 Å between their mean heights. The plane there that the fewest bonds between the leads' atoms cross has 11% as many as in the lower crystal, counting a bond as fading from 2.8 to 3.13 Å. Other forms, in r²SCAN: 1.26 (0.00 J/m² higher) and 1.86 (0.01 J/m² higher).", "r²SCAN": 1.24, "PBEsol": 1.03, "LAK": 1.42, "PBEsol+SOC": 1.12}]}, {"quantity": "the least work of separation that was found, with the foreign atoms free to take either face, in J/m²", "methods_and_checks": ["Plane-wave DFT, at 0 K, with the other methods as single points. A join with foreign atoms is in the lowest form that was found with the conductors' faces free to rearrange, and not as a process would leave it. Leads of one conductor are aligned or twinned, so their clean join has no ordinary grain boundary and little or no resistance, whereas two conductors' has its own. Its values can differ twofold between nearly tied forms, or between repeats. The work of separation is the least that was found for a cut at the join, with the foreign atoms free to take any place on either face, so a fast crack may need more. The leads' atoms only relax after each such move, though that can rebuild a face. None comes from or goes to the bulk on parting, so the faces keep any vacancies of the join. Works of adhesion missed our lab check, on 12 similar pairs, nearly all with Cu. Clean cells at 0 K differed from the measurements, most of which were made hot, by 99% of their size on average (10 too high)."], "members": [{"member": "about 3 F atoms per nm²", "note": "It has 3.5 per nm². From the bottom up, the repeat's layers of atoms around the F are 9 Ir / 9 Ir / 6 Ir + 2 F / 9 Ir, with 2.2, 2.2 and 2.3 Å between their mean heights. The plane there that the fewest bonds between the leads' atoms cross has 63% as many as in the lower crystal, counting a bond as fading from 2.8 to 3.13 Å.", "r²SCAN": 3.77, "PBEsol": 3.94, "RPBE": 2.86}, {"member": "about 7.5 F atoms per nm²", "note": "It has 6.9 per nm². From the bottom up, the repeat's layers of atoms around the F are 9 Ir / 9 Ir / 5 Ir + 4 F (over 0.7 Å) / 9 Ir / 9 Ir, with 2.2, 2.3, 2.3 and 2.2 Å between their mean heights. The plane there that the fewest bonds between the leads' atoms cross has 49% as many as in the lower crystal, counting a bond as fading from 2.8 to 3.13 Å.", "r²SCAN": 2.55, "PBEsol": 2.58, "RPBE": 1.57}, {"member": "about 12 F atoms per nm²", "note": "It has 12.1 per nm². From the bottom up, the repeat's layers of atoms around the F are 9 Ir / 7 F + 1 Ir / 9 Ir, with 2.0 and 2.0 Å between their mean heights. The plane there that the fewest bonds between the leads' atoms cross has 11% as many as in the lower crystal, counting a bond as fading from 2.8 to 3.13 Å.", "r²SCAN": 1.54, "PBEsol": 1.34, "RPBE": 0.44}], "agreement": {"margin": 0.05, "all methods": {"on_each_member's_sign": {"agree": 3, "disagree": 0}, "on_each_pair's_order": {"agree": 3, "disagree": 0}}, "PBEsol against r²SCAN": {"on_each_member's_sign": {"agree": 3, "disagree": 0}, "on_each_pair's_order": {"agree": 3, "disagree": 0}, "mean_difference": 0.0, "mean_absolute_difference_as_percent_of_the_mean_size": 5.1, "mean_absolute_difference_in_changes_between_members_as_percent_of_their_mean_size": 16.6}, "RPBE against r²SCAN": {"on_each_member's_sign": {"agree": 3, "disagree": 0}, "on_each_pair's_order": {"agree": 3, "disagree": 0}, "mean_difference": -0.997, "mean_absolute_difference_as_percent_of_the_mean_size": 38.0, "mean_absolute_difference_in_changes_between_members_as_percent_of_their_mean_size": 8.5}}}]}